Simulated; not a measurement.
{"formula": "Li2Ni3F8", "space_group": "C2/m", "property": "Bader charges", "method": {"name": "r²SCAN+U (U = 2.4 eV on Ni), with Bader's analysis of the density", "program": "our DFT code", "known_error": "In our tests on over 100 crystals, our DFT code's and VASP's mean charges of an element differed by 0.01 e in the median, and by about 0.3 e at most, in perchlorates, where our DFT code's match a calculation with all the electrons."}, "notes": ["A Bader charge is not an oxidation state: in a salt it's usually smaller, and in an alloy it also counts how the atoms share the space.", "Our own script averages the atoms' charges, and gives any maximum of the density on a bond between two like atoms of a non-metal or metalloid to those atoms.", "The remaining notes are on the crystal's structure and ground state.", "In our tests on five chlorides and bromides, the gap in r²SCAN with a U was up to 1.5 eV too narrow. We have tested no fluoride, whose gap may be several eV too narrow.", "r²SCAN+U can choose the wrong magnetic order, or give one to a crystal that really has none."], "caution": "The crystal's structure or ground state is in some doubt; see the notes after the results.", "values": {"mean_charges_e": {"Li": 0.92, "Ni": 1.48, "F": -0.78}, "mean_basin_volumes_Å3": {"Li": 3.2, "Ni": 8.7, "F": 14.0}}, "structure": {"cell": {"a": 10.038, "b": 6.016, "c": 5.16, "beta": 111.76}, "sites": [["Li", "4i", 0.3215, 0, 0.8619], ["Ni", "2a", 0, 0, 0], ["Ni", "4h", 0, 0.26, 0.5], ["F", "4i", 0.1154, 0, 0.744], ["F", "4i", 0.3833, 0, 0.2567], ["F", "8j", 0.1108, 0.2415, 0.252]], "relaxed_in": "r²SCAN+U (U = 2.4 eV on Ni)", "starting_structure": "a calculated one from the Alexandria database"}, "ground_state": {"method": "r²SCAN+U", "program": "our DFT code", "energy_above_hull_meV_per_atom": 41, "magnetic_order": "ferromagnetic", "kind_of_order_is_decided_in_this_method": false}, "notes_on_the_results": {"notes": ["The remaining notes are on the crystal's structure and ground state.", "The magnetic order is undecided, since the lowest states are too close to rank with confidence."]}, "run_times": {"this_property": ["Our DFT code, r²SCAN+U single point with Bader charges (13 atoms, 252 k-points, spin-polarised): 20 s on 16 vCPUs (AMD EPYC)."]}}